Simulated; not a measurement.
{"formula": "Mg2Au2Zn", "space_group": "P4/mbm", "property": "optical response and colour of a metal", "method": {"name": "r²SCAN", "program": "dft", "known_error": "In our tests on 21 metals, its reflectance near 633 nm missed the measured one by 4 percentage points in the median, but by 19 to 28 in copper, TiN and AuAl₂, and in an earlier test by 38 in VN."}, "notes": ["The spectrum is that of independent particles, without local fields or spin–orbit coupling. The free electrons' damping isn't calculated, but taken as 0.1 eV. The transitions between bands are smeared by 0.1 eV, and their lifetimes, which would smooth peaks and dips, are left out.", "A reflectance is a flat surface's at normal incidence, and the colour is that of its mirror reflection in daylight. They and ε are means over polarisations. The film is free-standing and has that mean ε, and the sunlight is AM1.5G. The sphere is far smaller than the wavelength, and a value for a range is a mean over photon energy. The dip is the lowest clear local minimum from 390 to 750 nm, and its place is only rough.", "r²SCAN puts the filled d bands of Au too high, so any transitions from them begin too low, in a true metal by some tenths of an eV.", "The lowest plasmon is taken as the first energy at which ε₁ rises through zero with an ε₂ under 2, or under 5 if that zero is sharp. The strongest peak of energy loss can lie far higher. Over 8 eV ε₁ often grazes zero, so the plasmon can be many eV wide, and another zero could have counted. Its energy hasn't been tested against measurement."], "values": {"unscreened_plasma_energy_of_free_electrons_eV": 7.85, "least_unscreened_plasma_energy_over_polarisations_eV": 7.72, "polarisation_of_plasmon_and_onset": "none, as they are those of the mean ε", "lowest_plasmon_eV": 8.6, "interband_onset_eV": null, "reflectance_percent": {"450 nm": 78, "550 nm": 85, "633 nm": 89, "650 nm": 89}, "permittivity_at_633_nm": {"ε1": -24, "ε2": 8.1}, "dip_in_reflectance": {"wavelength_nm": 460, "reflectance_percent": 77}, "interband_ε2": {"0.5 eV": 66, "0.75 eV": 72, "1 eV": 44, "1.25 eV": 25, "1.5 eV": 15, "2 eV": 7.1, "3 eV": 3.6, "5 eV": 2.8}, "plasmonic_quality_−ε1/ε2_at_633_nm": 2.9, "colour_CIELAB": {"L*": 94, "a*": 1, "b*": 5, "C*": 5}, "sunlight_absorbed_by_an_opaque_piece_percent": 13, "daylight_through_a_10_nm_film_percent": 32, "width_of_hyperbolic_range_eV": 0.0, "absorption_of_a_small_sphere_in_water_um2_per_um3": {"400 to 700 nm": 12, "700 to 1350 nm": 1.2}, "mean_interband_ε2_from_800_to_2500_nm": 46}, "structure": {"cell": {"a": 7.045, "c": 3.69}, "sites": [["Mg", "4g", 0.1561, 0.6561, 0], ["Au", "4h", 0.3534, 0.8534, 0.5], ["Zn", "2b", 0, 0, 0.5]], "relaxed_in": "r²SCAN", "starting_structure": "a calculated one from the Alexandria database"}, "ground_state": {"method": "r²SCAN", "program": "dft", "energy_above_hull_meV_per_atom": 63, "magnetic_order": "none"}, "notes_on_the_results": {"notes": ["The free electrons' plasma energy is 7.85 eV (7.7 across c and 8.1 along c). With the transitions between bands, the lowest plasmon lies at 8.60 eV, where the mean ε₁ rises through zero and ε₂, with the free electrons' part, is 1.7.", "Up to 8 eV, the mean ε₂ of the transitions between bands has a local peak of 2.9 at 5.7 eV. It is already over 1 at 0.3 eV, the lowest energy that is looked at, so no onset is given. A clear window, in which it stays under 1 just above the plasmon, is looked for only where the plasmon lies under 5 eV.", "At 633 nm, depending on the polarisation, it reflects 88% across c and 91% along c, a contrast of 3 points.", "Between 0.5 and 5 eV, a small sphere of it in water absorbs with its most prominent peak at 4.08 eV, where its cross-section for each volume is 196 μm² per μm³ and ε is −3.8 + 2.2i for the polarisation that absorbs most. The sphere's plasmon needs ε₁ near −3.5 and a small ε₂."]}, "run_times": {"this_property": ["r²SCAN single point with independent-particle optics (10 atoms, 288 k-points, 72-point k-mesh for the optics, 127 bands, k·p interpolation between the k-points): 57 s on 4 vCPUs (AMD EPYC)."]}}